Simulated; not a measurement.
{"formula": "LaPt3AuB", "space_group": "P6/mmm", "property": "plasma frequency and Fermi velocity", "method": {"name": "r²SCAN", "program": "The DFT code and BoltzTraP2 26.3.1", "known_error": "In our tests on 28 metals, its plasma frequencies missed the measured ones by 13% in the median and were mostly too high, most of all in the magnets Fe and FeSn, at 1.7 and 2.6 times the measured."}, "notes": ["BoltzTraP2 interpolated the bands from 231 irreducible k-points. The sums over the Fermi surface are at 300 K, without spin–orbit coupling. The plasma frequency is Drude's, unscreened. All electrons are taken to have one mean free path λ, which isn't calculated. Correlations that make electrons heavier are left out."], "structure": {"cell": {"a": 5.567, "c": 7.672}, "sites": [["La", "1a", 0, 0, 0], ["La", "1b", 0, 0, 0.5], ["Pt", "6i", 0.5, 0, 0.3049], ["Au", "2c", "1/3", "2/3", 0], ["B", "2d", "1/3", "2/3", 0.5]], "relaxed_in": "r²SCAN", "starting_structure": "a calculated one, made by putting other elements into a structure from the Materials Project or the Crystallography Open Database and relaxing it with the learned potential PET-OMat"}, "values": {"plasma_frequency_eV": 4.41, "rms_fermi_velocity_1e5_m_per_s": 6.08, "resistivity_times_mean_free_path_1e-16_ohm_m2": 16.3, "lowest_plasma_frequency_eV": 3.9, "highest_plasma_frequency_eV": 5.3, "resistivity_times_mean_free_path_along_best_axis_1e-16_ohm_m2": 13.0, "resistivity_times_mean_free_path_along_worst_axis_1e-16_ohm_m2": 18.7}, "ground_state": {"method": "r²SCAN", "program": "dft", "energy_above_hull_meV_per_atom": 0, "magnetic_order": "none"}, "notes_on_the_results": {"notes": ["The plasma frequency is 3.90 eV in the ab plane and 5.30 along c, with a root mean square of 4.41. On their own k-mesh, these sums have 0.35 states per eV and atom at the Fermi level.", "The resistivity times λ is 18.7 × 10⁻¹⁶ Ω m² in the ab plane and 13.0 along c, with a harmonic mean of 16.3."]}, "run_times": {"this_property": ["r²SCAN single point with band energies (12 atoms, 245 k-points, bands at 48 k-points): 16 s on 4 vCPUs (AMD EPYC).", "r²SCAN single point with band energies, 4 runs (12 atoms, 245 k-points): from 9 s (bands at 95 k-points) to 25 s (bands at 320 k-points) on 16 vCPUs (AMD EPYC), summing to 71 s.", "BoltzTraP2, band interpolation and Boltzmann transport, 3 runs (12 atoms, 7 bands): from 6 s (95 irreducible k-points) to 7 s (231 irreducible k-points) on 4 vCPUs (AMD EPYC), summing to 20 s.", "Together these used 21 vCPU-minutes."]}}